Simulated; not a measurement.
{"step": "CH2CF2* → CHCF2* + H*", "face": "Ir(100)", "about": "Part of a network of reactions for the thermal atomic layer deposition of Ir on itself. The slab was cut from the crystal at rev-vdW-DF2's lattice (a = 3.859 Å), and is 7.7 Å thick, with its lowest 60% of atoms held. In rev-vdW-DF2 its surface energy is 22% above that of the lowest face that was tried, (111). In rev-vdW-DF2's tests of this slab with Cl, CO and an adatom, a finer k-mesh than the energies' moved an energy of adsorption by up to 0.009 eV (0.5%), a wider cell (where the site was the same) by 0.02 eV (0.9%), and more held layers by 0.06 eV (3.3%), where the percentages are of those energies' mean size. This face is as it was cut. A real clean Ir(100) takes on a denser, nearly hexagonal top layer, which many adsorbates undo, and which wasn't calculated.", "method": "Plane-wave PAW DFT in our DFT code. rev-vdW-DF2 made the structures and vibrations, from starts that learned potentials proposed, and r²SCAN+rVV10, optB88-vdW and RPBE are single points on those structures. optB88-vdW is close kin to rev-vdW-DF2, so their agreement shows little, and RPBE has no dispersion, so it binds large fragments too weakly. A star marks what is adsorbed. Each fragment is alone in its cell on a clean face, where a film that grows is crowded and rough. Energies are electronic, with no zero-point energy unless they say so. The slab is Ir80, with its lowest 48 atoms held, in a cell of 1.19 nm² by 25 Å, with a dipole correction. Its k-mesh is 2×2 shifted for structures and 3×3 shifted for energies, which are extrapolated from a Gaussian smearing of 0.2 eV. Each energy had a search for lower electronic states. rev-vdW-DF2's also tested for a magnet, and the other methods have spin only where it found one. Wavenumbers are with the slab held still, so by the reduced mass the stretch of a bond to one of its atoms is too low, by up to about half where that atom is much the lighter. Reactants and products are each at their lowest found, and apart, from runs that aren't among those timed here. Free molecules and solids were relaxed in rev-vdW-DF2 too, in cells and meshes of their own, and each method has one cutoff for them and the slab. Atoms count as bonded within 1.22 times the sum of their covalent radii plus 0.1 Å, and hollows of different stacking aren't told apart.", "search": "The learned potential PET-MAD began 18 scans and 40 guesses with the bonds half made, and refined the lowest, which it also tried at 24 other places. Another learned potential climbed from 32 copies of the lowest tops. DFT tried 2 of the lowest paths, and a lower one may exist. Moves between sites and conformers are taken to be faster than the step. One calculator jumped between all these structures, which is the likely cause of any warning on its trajectory's energy.", "known_errors": ["Against 15 barriers of small molecules on Ru, Rh, Ir and NiAl, derived from measurements (three are those of functionals that match molecular beams, one of them RPBE), the mean absolute error was 0.41 eV (46% of the mean size) in rev-vdW-DF2, 0.50 (55%) in r²SCAN+rVV10, 0.35 (39%) in optB88-vdW and 0.16 (18%) in RPBE. On average rev-vdW-DF2 put the 7 from the gas 0.56 eV (77%) too low, the 5 splittings on the surface 0.29 eV (31%) too low and the 3 recombinations 0.28 eV (22%) too high. In rev-vdW-DF2, 29 differences between them of over 0.2 eV (0.87 on average) were 58% off, and 86% had the right sign. So rev-vdW-DF2 missed our pass mark (0.2 eV and 25%, with differences under 50% off and 85% right in sign). RPBE met it. Trends between faces are barely tested. No measured case had a halogen, a precursor or a large ligand, or was on Mo or a silicide.", "A random 162 steps were searched again on PET-MAD alone, about three times as hard and from another seed. In rev-vdW-DF2 its top was over 0.1 eV lower (about 14% of a typical barrier) in 24, and that much higher in 11. Only 10 of the lower ones were converged saddles that lead to the products, and those were at most 0.5 eV lower.", "As a test of the program alone, VASP made r²SCAN+rVV10 single points on the same structures for 1099 steps of smaller fragments without spin. Its barriers differed from our DFT code's by a mean 0.004 eV (0.6% of their mean size), and by at most 0.03."], "outcome": "The top is a saddle that was converged on DFT's forces, with a negative curvature along its mode. DFT relaxations from its two sides gave the structures before and after it. Those could stop at 0.05 eV/Å, so either may be a shelf and no true minimum.", "top_above_the_reactants_eV": {"rev-vdW-DF2": 0.41, "r²SCAN+rVV10": 0.35, "optB88-vdW": 0.5, "RPBE": 0.54, "range": "0.19 eV, 42% of their mean size (0.15 eV without RPBE)"}, "top_above_the_free_molecule_eV": {"rev-vdW-DF2": -1.25, "r²SCAN+rVV10": -1.59, "optB88-vdW": -1.15, "RPBE": -0.26, "range": "1.33 eV, 125% of their mean size (0.44 eV without RPBE)", "signs": "agree"}, "reaction_energy_eV": {"rev-vdW-DF2": -0.22, "r²SCAN+rVV10": -0.33, "optB88-vdW": -0.12, "RPBE": -0.06, "range": "0.27 eV, 148% of their mean size (0.21 eV without RPBE)", "signs": "agree"}, "rates": {"about": "By transition-state theory, at kT/h over the highest in free energy of the top and the two sides, with no tunnelling, diffusion or count of equivalent paths. Where two fragments meet, a constant is per site, and is to be multiplied by both coverages. The adsorbate's atoms vibrate harmonically on a rigid slab, with imaginary modes and those under 50 cm⁻¹ raised to that, which understates the entropy of what is loosely bound.", "°C": [200, 300, 400], "forward": {"rev-vdW-DF2_zero_point_change_to_the_top_eV": -0.15, "rev-vdW-DF2_prefactor_over_the_top_at_300_°C_per_s": "3.3e+12", "log10_rate_constant_per_s": {"rev-vdW-DF2": [9.6, 10.2, 10.6], "r²SCAN+rVV10": [10.3, 10.7, 11.0], "optB88-vdW": [8.7, 9.4, 9.9], "RPBE": [8.3, 9.1, 9.6], "range": [2.0, 1.6, 1.4], "range_without_RPBE": [1.6, 1.3, 1.1]}}, "backward": {"rev-vdW-DF2_zero_point_change_to_the_top_eV": 0.0, "rev-vdW-DF2_prefactor_over_the_top_at_300_°C_per_s": "8.7e+12", "log10_rate_constant_per_s": {"rev-vdW-DF2": [6.2, 7.4, 8.2], "r²SCAN+rVV10": [5.6, 6.9, 7.8], "optB88-vdW": [6.2, 7.4, 8.3], "RPBE": [6.5, 7.7, 8.5], "range": [0.9, 0.8, 0.7], "range_without_RPBE": [0.6, 0.5, 0.5]}}, "from_the_gas": {"about": "Of an ideal gas that is trapped at every collision, and then either leaves or takes this step, on 15 sites a nm².", "collisions_per_site_and_s_at_10_Pa": [10000.0, 9200.0, 8500.0], "log10_chance_per_collision": {"rev-vdW-DF2": [0.0, 0.0, 0.0], "r²SCAN+rVV10": [0.0, 0.0, 0.0], "optB88-vdW": [0.0, 0.0, 0.0], "RPBE": [-0.9, -1.5, -1.8], "range": [0.9, 1.5, 1.8], "range_without_RPBE": [0.0, 0.0, 0.0]}}}, "in_rev-vdW-DF2": {"apart": {"CH2CF2*": "C to 1 Ir (×2)", "CHCF2*": "C to 2 Ir; C to 1 Ir", "H*": "H to 2 Ir"}, "along_the_path": {"before": {"eV_against_the_top_on_the_structures_mesh": -0.42, "parting_C1–H3_Å": 1.1, "bonded": "C to 1 Ir (×2)"}, "top": {"eV_against_the_top_on_the_structures_mesh": 0.0, "parting_C1–H3_Å": 1.53, "bonded": "C to 2 Ir; H to 1 Ir; C to 1 Ir"}, "after": {"eV_against_the_top_on_the_structures_mesh": -0.63, "parting_C1–H3_Å": 2.94, "bonded": "C to 2 Ir; H to 2 Ir; C to 1 Ir"}}, "at_the_top": {"bonds_to_the_slab_Å": {"C1–Ir(s)": [2.06, 2.23], "H3–Ir(s)": [1.66], "C4–Ir(s)": [2.11]}, "own_bonds_Å": {"C1–H2": 1.1, "C1–C4": 1.51, "C4–F5": 1.38, "C4–F6": 1.41}, "bader_charge_e": -0.4, "bader_charges_e": {"C1": -0.22, "H2": 0.09, "H3": 0.03, "C4": 0.94, "F5": -0.62, "F6": -0.61}, "work_function_eV": {"clean": 5.81, "with_it": 5.8}, "d_band_centre_of_the_bonded_atoms_when_clean_eV": -2.02, "largest_move_of_a_slab_atom_Å": 0.15, "wavenumbers_cm-1": "789i 65 153 189 229 250 409 455 540 561 670 823 937 973 1041 1148 1935 2973", "structure_Å": "C1 0.00 0.00 1.64; H2 0.13 -0.67 2.51; H3 -1.52 -0.09 1.77; C4 0.41 1.43 1.91; F5 1.41 1.44 2.85; F6 -0.62 2.18 2.51; Ir(s) -1.60 -0.42 0.14; Ir(s) 1.18 -0.47 0.02; Ir(s) 1.11 2.27 0.10"}}, "notes": ["No barrier was sought between the gas and its adsorbed state."], "run_times": ["a search for a fragment's poses with the learned potential PET-MAD (86 atoms): 459 s on 16 vCPUs (AMD EPYC).", "a search for a step's saddles with the learned potential PET-MAD (86 atoms): 476 s on 16 vCPUs (Intel Xeon).", "rev-vdW-DF2 search for a saddle and its ends in our DFT code, with the learned potential PET-MAD choosing the steps (86 atoms): 722 s on 16 vCPUs (AMD EPYC).", "rev-vdW-DF2 relaxation of a slab in our DFT code (80 atoms): 58 s on 16 vCPUs (Intel Xeon).", "rev-vdW-DF2 single point on a slab in our DFT code, with a search for lower electronic states, 3 runs (80 to 86 atoms): 29 to 1,454 s each on 16 vCPUs (AMD EPYC, Intel Xeon).", "r²SCAN+rVV10 single point on a slab in our DFT code, with a search for lower electronic states, 2 runs (80 to 86 atoms): 193 to 270 s each on 16 vCPUs (AMD EPYC).", "optB88-vdW single point on a slab in our DFT code, with a search for lower electronic states, 2 runs (80 to 86 atoms): 49 to 59 s each on 16 vCPUs (AMD EPYC).", "RPBE single point on a slab in our DFT code, with a search for lower electronic states, 2 runs (80 to 86 atoms): 50 to 56 s each on 16 vCPUs (AMD EPYC).", "searches for saddles and their ends with a learned potential, and not DFT (86 atoms): 16 s on one shared H100.", "rev-vdW-DF2 force constants of an adsorbate by finite differences in our DFT code (86 atoms): 832 s on 16 vCPUs (AMD EPYC)."]}